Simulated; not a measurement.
{"formula": "K3La3PaS8", "space_group": "R-3m", "property": "relaxed structure and formation energy", "method": {"name": "r²SCAN+rVV10", "program": "dft", "known_error": "On compounds of Pa to Cm in our tests, with or without rVV10, it missed over 50 measured formation enthalpies by 0.07 to 0.08 eV per atom and 147 volumes by 2.2% on average. Its competing phases and elements may have used any of our builds. Put on one zero, their energies agreed within 0.13 meV per atom in nine of ten, but about one magnetic run in fifty ended in another state."}, "notes": ["A learned potential took the relaxation's first steps, and DFT finished it. No distortion of lower symmetry was looked for, except any that an order of spins or orbitals brings, so the crystal may be unstable against one.", "The values with spin–orbit coupling rest on a further run, with no atom moved and the spins started along c. All the others leave it out. With Pa to Cm we haven't tested the coupling's effect on the formation energy against measurement, and it can differ much between functionals and between programs.", "The hull is built from a list of measured and predicted phases of these elements, in the same method. Most of those were relaxed by a learned potential and then loosely by DFT, which in a few left the potential's cell as it was.", "In our tests the cohesive energies of Th to Cm missed by up to 1 eV per atom.", "A label such as S1 counts that element's sites, in the structure's order.", "The formation energy is relative to bcc K, double hcp La, tetragonal Pa and orthorhombic S₈.", "Our list of phases has no other structure of this formula, so none was compared.", "Few compounds of Pa have been made, so a missing competing phase is likelier than usual.", "A partly filled 5f shell has several states in r²SCAN, and a calculation can end in one that is up to 0.1 eV per atom above the lowest, with another gap and another ranking of the magnetic orders.", "The moments on protactinium are the spins alone, without the orbital moment, which opposes the spin and is usually as large or larger. The real moments on protactinium, and their order, may be quite different, or they may vanish.", "Protactinium has no stable isotope, so this crystal is radioactive.", "With spin–orbit coupling a gap in r²SCAN+rVV10 is usually too narrow, so it needn't be nearer the real one than the gap without.", "r²SCAN+rVV10 can choose the wrong magnetic order, or give one to a crystal that really has none."], "caution": "Some of these results are doubtful; see the notes after them.", "structure": {"cell": {"a": 8.465, "c": 21.909}, "sites": [["K", "9d", 0.5, 0, 0.5], ["La", "9e", 0.5, 0, 0], ["Pa", "3a", 0, 0, 0], ["S", "6c", 0, 0, 0.263], ["S", "18h", 0.1584, 0.8416, 0.0673]], "relaxed_in": "r²SCAN+rVV10", "before_relaxation": {"source": "a calculated one from the Alexandria database", "space_group": "R-3m", "cell": {"a": 8.5, "c": 22.315}, "sites": [["K", "9d", 0.5, 0, 0.5], ["La", "9e", 0.5, 0, 0], ["Pa", "3a", 0, 0, 0], ["S", "6c", 0, 0, 0.2644], ["S", "18h", 0.1578, 0.8422, 0.0656]]}}, "values": {"formation_energy_eV_per_atom": -2.131, "energy_above_hull_meV_per_atom": 36, "cohesive_energy_eV_per_atom": 5.26, "band_gap_eV": 0.56, "gap_is_direct": true, "least_direct_gap_eV": 0.56, "density_g_per_cm3": 3.74, "volume_Å3_per_atom": 30.22, "magnetic_order": "ferromagnetic", "kind_of_order_is_decided_in_this_method": false, "net_moment_μB_per_formula_unit": 1.0, "formation_energy_with_spin_orbit_eV_per_atom": -2.131, "band_gap_with_spin_orbit_eV": 0.42, "dimensions_of_bonding": 3, "is_polar": false, "nearest_neighbours_Å": {"Pa–S": 2.75, "La–S": 2.89, "K–S": 3.23}, "neighbours": {"K": "6 S at 3.23 Å [KS₆ octahedron, angles 77 to 103°]", "La": "6 S (2 at 2.89 and 4 at 2.91 Å) [LaS₆ octahedron, angles 80 to 100°]", "Pa": "6 S at 2.75 Å [PaS₆ octahedron, angles 86 to 94°]", "S1": "3 La at 2.89 Å and 3 K at 3.23 Å", "S2": "1 Pa at 2.75 Å, 2 La at 2.91 Å and 2 K at 3.23 Å"}, "lowest_mixture_of_other_formulas": [{"formula": "KLaS2", "space_group": "R-3m", "share_of_atoms": 0.533, "formation_energy_eV_per_atom": -2.205, "structure_is_from": "the Materials Project"}, {"formula": "La2PaS5", "space_group": "Pnma", "share_of_atoms": 0.267, "formation_energy_eV_per_atom": -2.365, "structure_is_by_analogy": true}, {"formula": "K2PaS3", "space_group": "C2/m", "share_of_atoms": 0.2, "formation_energy_eV_per_atom": -1.804, "structure_is_from": "Alexandria"}], "energy_above_that_mixture_meV_per_atom": 36}, "notes_on_the_results": {"notes": ["Another state ties with parallel spins, which are shown by convention.", "Through its 6 S, La shares edges with 4 La and 2 Pa. Through its 6 S, Pa shares edges with 6 La. That count leaves out K.", "The magnetic order is undecided, since the lowest states are too close to rank with confidence. The spins lie 8.5 Å or more apart and hardly couple, so they would be paramagnetic at all but the lowest temperatures.", "The gap depends on the order: in r²SCAN+rVV10 and on the same k-points, another state, with opposed spins and no net moment, has a gap that is 0.06 eV wider.", "The band gap is direct, at Γ. Both edges of the gap belong to the majority spin. r²SCAN puts the filled 5f levels of protactinium too high and the empty ones too low, so the real gap may be much wider than r²SCAN's.", "Spin–orbit coupling changes the gap by at most a third, and on average narrows the direct gaps by under a third of the least one, so the bands are taken not to be inverted by it."]}, "run_times": {"relaxation_and_ground_state": ["The learned potential PET-MAD, first guess at the structure, which DFT may not use (15 atoms): 17 s on 4 vCPUs (Intel Xeon).", "r²SCAN+rVV10 single point, 4 runs (15 atoms): from 7 s (3×3×3 k-mesh, light settings) to 16 s (25 k-points, spin-polarised) on 4 vCPUs (Intel Xeon), summing to 49 s.", "r²SCAN+rVV10 single point, 6 runs (spin-polarised): from 11 s (30 atoms, 16 k-points, light settings) to 40 s (30 atoms, 64 k-points) on 16 vCPUs (Intel Xeon), summing to 2.0 min.", "r²SCAN+rVV10 relaxation (15 atoms, 50 k-points, spin-polarised, 5 steps): 13 s on 16 vCPUs (Intel Xeon).", "r²SCAN+rVV10 single point with band energies, 3 runs (15 atoms, spin-polarised): from 12 s (3×3×3 k-mesh, bands at 11 k-points) to 37 s (128 k-points, bands at 50 k-points) on 16 vCPUs (Intel Xeon), summing to 62 s.", "r²SCAN+rVV10+SOC single point with band energies, 2 runs (15 atoms, 3×3×3 k-mesh): 36 s (bands at 11 k-points) and 41 s (with a search for the band edges over many further k-points) on 16 vCPUs (Intel Xeon).", "Together these used 77 vCPU-minutes."]}}